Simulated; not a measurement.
{"formula": "IrCu5Al6", "space_group": "Immm", "property": "Mössbauer parameters", "of": {"nucleus": "193Ir"}, "method": {"name": "r²SCAN", "program": "dft", "known_error": "These runs use's own PAW data, which differ from the ground state's."}, "notes": ["Spin–orbit coupling is left out, which can move the gradients at and beside Ir. In our tests it moved some heavy elements' by next to nothing, and Bi's in Bi₂Se₃ by over half."], "structure": {"cell": {"a": 4.18, "b": 5.964, "c": 12.511}, "sites": [["Ir", "2a", 0, 0, 0], ["Cu", "2d", 0.5, 0, 0.5], ["Cu", "4i", 0, 0, 0.3327], ["Cu", "4j", 0.5, 0, 0.1672], ["Al", "4h", 0, 0.2465, 0.5], ["Al", "8l", 0, 0.2528, 0.1673]], "relaxed_in": "r²SCAN", "starting_structure": "a calculated one from the Alexandria database"}, "values": {"sites": {"Ir": {"isomer_shift_mm_per_s": -0.14, "quadrupole_splitting_mm_per_s": -0.76, "Vzz_1e21_V_per_m2": -4.61, "asymmetry": 0.68, "Vzz_axis": "along a"}}}, "ground_state": {"method": "r²SCAN", "program": "dft", "energy_above_hull_meV_per_atom": 40, "magnetic_order": "none"}, "notes_on_the_results": {"notes": ["The parameters are for atoms at rest. Velocities are for the γ ray of 73 keV. The splitting has the sign of eQVzz, for the ground level's tabulated quadrupole moment Q of +751 mb (Stone, IAEA, INDC(NDS)-0833, 2021).", "At Ir, a coarser mesh of k-points changes the quadrupole splitting by 0.06 mm/s.", "By Löwdin's projections in the DFT code, Ir's d orbitals hold 8.35 electrons, and dxy + dx²−y² − (dxz + dyz)/2 − dz² is −0.02, with z along the axis of Vzz. These counts move charge from anions to cations, so they compare only between sites with like neighbours, and to about 0.03 electron. A positive imbalance makes Vzz more positive, but uneven p orbitals, which aren't counted, often outweigh it.", "The isomer shift is against Ir metal, from the density at the nucleus by a straight line that is fitted to the measured shifts of 7 sites. So few sites make the known error itself unsure, and five of them are complex ions, which we calculated in salts of our own choice.", "The remaining notes are on the crystal's structure and ground state.", "The crystal's relaxation began in space group C2/m with 12 atoms in the primitive cell, and ended within 0.03 Å of the higher symmetry of space group Immm."]}, "run_times": {"this_property": ["r²SCAN single point with electric field gradients (12 atoms, 1,125 k-points): 77 s on 4 vCPUs (Intel Xeon).", "r²SCAN single point with electric field gradients on a coarser k-mesh as a check (12 atoms, 576 k-points): 66 s on 4 vCPUs (Intel Xeon).", "r²SCAN single point (12 atoms, 576 k-points): 12 s on 16 vCPUs (AMD EPYC).", "Together these used 13 vCPU-minutes."]}}